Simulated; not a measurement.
{"formula": "Cs2Tb6N2Te7", "space_group": "C2/m", "property": "infrared spectrum", "method": {"name": "r²SCAN+rVV10, from the harmonic vibrations at Γ and the Born charges, with the response to a field in r²SCAN", "program": "our DFT code", "known_error": "In our tests of r²SCAN on 200 measured infrared and Raman lines of 41 crystals, half of the frequencies were within 1.6% and nine in ten within 7%, soft ones worst, but no intensity was compared with a measurement; none of those tests used our PAW files with 4f in the core."}, "notes": ["By symmetry, the optical modes are 16Ag + 8Bg, seen in Raman spectra alone; and 8Au + 16Bu, seen in infrared spectra alone.", "Only a few kinds of bond are examined in naming a mode's motion, so it may also stretch others.", "The lines are at their harmonic, transverse frequencies. Stability away from Γ wasn't calculated. Intensities are areas, averaged over directions and for a mole of the formula as it's written. A relative one has the largest as 100, and is null where symmetry forbids the line. Brackets give the direction of the field that is absorbed. Only the main shares of the kinetic energy are given.", "The values leave out spin–orbit coupling.", "The remaining notes are on the crystal's structure and ground state.", "Tb is calculated as trivalent, with its 4f electrons held in the core, so their moment and levels are left out. Its PAW file is pslibrary's, regenerated with an added f projector that was set by agreement with VASP.", "Without spin–orbit coupling, a narrow gap in r²SCAN+rVV10 of a compound of Sb, Te, Hg or Tl can be too wide as well as too narrow.", "With spin–orbit coupling a gap in r²SCAN+rVV10 is usually too narrow, so it needn't be nearer the real one than the gap without.", "The ground state's values with spin–orbit coupling are our DFT code's without it, plus the changes that VASP finds in r²SCAN, since our DFT code can't add it with our PAW files that hold 4f electrons in the core."], "caution": "Some of these results are doubtful; see the notes after them.", "values": {"infrared_active_lines": 24, "strongest_line_cm-1": 307, "its_intensity_km_per_mol": 2509, "total_intensity_km_per_mol": 9061, "highest_polar_longitudinal_frequency_cm-1": 591, "lines": [{"frequency_cm-1": 33, "symmetry": "Bg", "relative_intensity": null, "raman_active": true, "kinetic_energy": "Tb 54%, Te 39%"}, {"frequency_cm-1": 38, "symmetry": "Ag", "relative_intensity": null, "raman_active": true, "kinetic_energy": "Te 41%, Tb 31%, Cs 28%"}, {"frequency_cm-1": 38, "symmetry": "Bu (⊥ b)", "relative_intensity": 0, "raman_active": false, "kinetic_energy": "Te 79%, Tb 21%"}, {"frequency_cm-1": 43, "symmetry": "Bg", "relative_intensity": null, "raman_active": true, "kinetic_energy": "Cs 89%"}, {"frequency_cm-1": 44, "symmetry": "Ag", "relative_intensity": null, "raman_active": true, "kinetic_energy": "Cs 70%"}, {"frequency_cm-1": 46, "symmetry": "Au (∥ b)", "relative_intensity": 0, "raman_active": false, "kinetic_energy": "Cs 85%"}, {"frequency_cm-1": 51, "symmetry": "Bu (⊥ b)", "relative_intensity": 2, "raman_active": false, "kinetic_energy": "Cs 77%"}, {"frequency_cm-1": 55, "symmetry": "Bu (⊥ b)", "relative_intensity": 0, "raman_active": false, "kinetic_energy": "Te 70%, Tb 22%"}, {"frequency_cm-1": 56, "symmetry": "Ag", "relative_intensity": null, "raman_active": true, "kinetic_energy": "Cs 40%, Te 33%, Tb 26%"}, {"frequency_cm-1": 58, "symmetry": "Bu (⊥ b)", "relative_intensity": 0, "raman_active": false, "kinetic_energy": "Cs 80%"}, {"frequency_cm-1": 59, "symmetry": "Au (∥ b)", "relative_intensity": 1, "raman_active": false, "kinetic_energy": "Tb 54%, Te 46%"}, {"frequency_cm-1": 63, "symmetry": "Ag", "relative_intensity": null, "raman_active": true, "kinetic_energy": "Te 42%, Tb 39%, Cs 18%"}, {"frequency_cm-1": 63, "symmetry": "Bg", "relative_intensity": null, "raman_active": true, "kinetic_energy": "Tb 50%, Te 44%"}, {"frequency_cm-1": 70, "symmetry": "Au (∥ b)", "relative_intensity": 2, "raman_active": false, "kinetic_energy": "Te 64%, Tb 35%"}, {"frequency_cm-1": 73, "symmetry": "Ag", "relative_intensity": null, "raman_active": true, "kinetic_energy": "Tb 36%, Cs 36%, Te 27%"}, {"frequency_cm-1": 81, "symmetry": "Bg", "relative_intensity": null, "raman_active": true, "kinetic_energy": "Tb 60%, Te 40%"}, {"frequency_cm-1": 81, "symmetry": "Bu (⊥ b)", "relative_intensity": 2, "raman_active": false, "kinetic_energy": "Te 55%, Tb 43%"}, {"frequency_cm-1": 85, "symmetry": "Au (∥ b)", "relative_intensity": 24, "raman_active": false, "kinetic_energy": "Te 76%, Tb 24%"}, {"frequency_cm-1": 89, "symmetry": "Ag", "relative_intensity": null, "raman_active": true, "kinetic_energy": "Te 74%, Tb 20%"}, {"frequency_cm-1": 92, "symmetry": "Bu (⊥ b)", "relative_intensity": 3, "raman_active": false, "kinetic_energy": "Te 79%, Tb 15%"}, {"frequency_cm-1": 93, "symmetry": "Au (∥ b)", "relative_intensity": 2, "raman_active": false, "kinetic_energy": "Te 62%, Tb 37%"}, {"frequency_cm-1": 94, "symmetry": "Bg", "relative_intensity": null, "raman_active": true, "kinetic_energy": "Te 69%, Tb 31%"}, {"frequency_cm-1": 94, "symmetry": "Bu (⊥ b)", "relative_intensity": 0, "raman_active": false, "kinetic_energy": "Te 75%, Tb 23%"}, {"frequency_cm-1": 104, "symmetry": "Ag", "relative_intensity": null, "raman_active": true, "kinetic_energy": "Te 64%, Tb 35%"}, {"frequency_cm-1": 106, "symmetry": "Ag", "relative_intensity": null, "raman_active": true, "kinetic_energy": "Tb 75%, Te 22%"}, {"frequency_cm-1": 108, "symmetry": "Ag", "relative_intensity": null, "raman_active": true, "kinetic_energy": "Te 67%, Tb 32%"}, {"frequency_cm-1": 109, "symmetry": "Bu (⊥ b)", "relative_intensity": 0, "raman_active": false, "kinetic_energy": "Te 52%, Tb 47%"}, {"frequency_cm-1": 113, "symmetry": "Au (∥ b)", "relative_intensity": 9, "raman_active": false, "kinetic_energy": "Tb 54%, Te 46%"}, {"frequency_cm-1": 115, "symmetry": "Bg", "relative_intensity": null, "raman_active": true, "kinetic_energy": "Tb 52%, Te 48%"}, {"frequency_cm-1": 115, "symmetry": "Au (∥ b)", "relative_intensity": 7, "raman_active": false, "kinetic_energy": "Te 58%, Tb 42%"}, {"frequency_cm-1": 116, "symmetry": "Bg", "relative_intensity": null, "raman_active": true, "kinetic_energy": "Te 53%, Tb 47%"}, {"frequency_cm-1": 120, "symmetry": "Bu (⊥ b)", "relative_intensity": 0, "raman_active": false, "kinetic_energy": "Te 81%, Tb 18%"}, {"frequency_cm-1": 123, "symmetry": "Ag", "relative_intensity": null, "raman_active": true, "kinetic_energy": "Te 50%, Tb 49%"}, {"frequency_cm-1": 124, "symmetry": "Bu (⊥ b)", "relative_intensity": 16, "raman_active": false, "kinetic_energy": "Te 53%, Tb 46%"}, {"frequency_cm-1": 127, "symmetry": "Ag", "relative_intensity": null, "raman_active": true, "kinetic_energy": "Te 90%"}, {"frequency_cm-1": 137, "symmetry": "Bu (⊥ b)", "relative_intensity": 14, "raman_active": false, "kinetic_energy": "Te 71%, Tb 29%"}, {"frequency_cm-1": 151, "symmetry": "Ag", "relative_intensity": null, "raman_active": true, "kinetic_energy": "Tb 63%, Te 37%"}, {"frequency_cm-1": 153, "symmetry": "Bu (⊥ b)", "relative_intensity": 2, "raman_active": false, "kinetic_energy": "Tb 66%, Te 34%"}, {"frequency_cm-1": 158, "symmetry": "Ag", "relative_intensity": null, "raman_active": true, "kinetic_energy": "Tb 73%, Te 27%"}, {"frequency_cm-1": 160, "symmetry": "Bu (⊥ b)", "relative_intensity": 2, "raman_active": false, "kinetic_energy": "Tb 68%, Te 32%"}, {"frequency_cm-1": 177, "symmetry": "Ag", "relative_intensity": null, "raman_active": true, "kinetic_energy": "Tb 89%"}, {"frequency_cm-1": 184, "symmetry": "Bu (⊥ b)", "relative_intensity": 1, "raman_active": false, "kinetic_energy": "Tb 84%"}, {"frequency_cm-1": 307, "symmetry": "Au (∥ b)", "relative_intensity": 100, "raman_active": false, "kinetic_energy": "N 98%", "motion": "stretches Tb–N"}, {"frequency_cm-1": 314, "symmetry": "Bg", "relative_intensity": null, "raman_active": true, "kinetic_energy": "N 99%", "motion": "stretches Tb–N"}, {"frequency_cm-1": 506, "symmetry": "Bu (⊥ b)", "relative_intensity": 72, "raman_active": false, "kinetic_energy": "N 96%", "motion": "stretches Tb–N"}, {"frequency_cm-1": 537, "symmetry": "Ag", "relative_intensity": null, "raman_active": true, "kinetic_energy": "N 96%", "motion": "stretches Tb–N"}, {"frequency_cm-1": 559, "symmetry": "Bu (⊥ b)", "relative_intensity": 98, "raman_active": false, "kinetic_energy": "N 97%", "motion": "stretches Tb–N"}, {"frequency_cm-1": 575, "symmetry": "Ag", "relative_intensity": null, "raman_active": true, "kinetic_energy": "N 96%", "motion": "stretches Tb–N"}]}, "structure": {"cell": {"a": 23.922, "b": 4.199, "c": 11.375, "beta": 103.63}, "sites": [["Cs", "4i", 0.0658, 0, 0.6979], ["Tb", "4i", 0.1649, 0, 0.3902], ["Tb", "4i", 0.2155, 0, 0.1298], ["Tb", "4i", 0.4094, 0, 0.863], ["N", "4i", 0.1373, 0, 0.1945], ["Te", "2a", 0, 0, 0], ["Te", "4i", 0.2402, 0, 0.6621], ["Te", "4i", 0.3362, 0, 0.0585], ["Te", "4i", 0.4245, 0, 0.5944]], "relaxed_in": "r²SCAN+rVV10", "starting_structure": "a calculated one from the Materials Project"}, "ground_state": {"method": "r²SCAN+rVV10", "program": "our DFT code", "energy_above_hull_meV_per_atom": 0, "magnetic_order_without_4f_moments": "none"}, "notes_on_the_results": {"notes": ["The second strongest line, at 559 cm⁻¹, is 98% as strong as the strongest, so a small error could make them change places.", "The Born charges, as means over directions and each element's atoms, are 1.45 for Cs, 3.59 for Tb, −3.93 for N and −2.37 for Te. A line's dipole needn't follow from the mean Born charges, since their principal values run from 1.05 to 1.70 for Cs, from 2.17 to 4.93 for Tb and from −3.56 to −1.09 for Te.", "The remaining notes are on the crystal's structure and ground state.", "The ground state's band edges weren't searched for again with spin–orbit coupling, so its gap with that may be too wide."]}, "run_times": {"this_property": ["Our DFT code, r²SCAN+rVV10 finite-difference Γ-point phonons with their ground state (17 atoms, 60 k-points): 41 min on 16 vCPUs (Intel Xeon).", "Our DFT code, r²SCAN DFPT permittivity and Born charges with their ground state (17 atoms, 60 k-points, 648-point k-mesh for the field's response in a reduced basis): 27 min on 32 vCPUs (Intel Xeon).", "Together these used 25 vCPU-hours."]}}